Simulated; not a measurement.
{"formula": "Bi2S3", "space_group": "R-3c", "property": "refractive index and optical absorption", "method": {"name": "r²SCAN+rVV10 by independent particles, moved to HSE06's gap, without excitons, local fields, phonons or spin–orbit coupling", "program": "dft", "known_error": "In our test on PbTe, whose gap spin–orbit coupling nearly closes, this method falsely made it a solar cell of 28% efficiency."}, "notes": ["If p, d or f levels of Bi form a band edge, spin–orbit coupling mixes them, which can brighten a weak or forbidden transition, though not one that parity forbids, and can shrink the spread between polarisations.", "The onsets share the error of HSE06's gap. In our tests on 56 compounds of Tl, Pb or Bi, HSE06 without spin–orbit coupling missed the measured gap by 0.5 eV on average, and was usually too wide.", "Coordinates of k are in the reciprocal axes of the conventional cell.", "The remaining notes are on the crystal's structure and ground state.", "Without spin–orbit coupling, the gap in r²SCAN+rVV10 of a compound of Pb, Bi or Po can be far wider than the real one, as it is in PbTe and Bi₂Te₃.", "With spin–orbit coupling a gap in r²SCAN+rVV10 is usually too narrow, so it needn't be nearer the real one than the gap without."], "caution": "Some of these results are doubtful; see the notes after them.", "values": {"refractive_index_at_long_wavelengths": 3.41, "electronic_permittivity": 11.6, "refractive_index_at_589_nm": 4.32, "refractive_index_at_589_nm_by_polarisation": {"across c": 4.42, "along c": 4.12}, "birefringence_at_long_wavelengths": 0.073, "birefringence_at_589_nm": 0.297, "abbe_number": null, "onset_of_direct_absorption_at_1_per_μm_eV": 1.83, "onset_above_band_gap_eV": 0.36, "onset_of_direct_absorption_at_10_per_μm_eV": 2.36, "direct_absorption_at_589_nm_per_μm": 3.4, "efficiency_of_an_ideal_solar_cell_0.5_μm_thick_by_direct_absorption_percent": 19.6}, "measured": ["Measured on Bi2S3 (orthorhombic, Pnma): electronic permittivity 10.9."], "structure": {"cell": {"a": 7.13, "c": 18.655}, "sites": [["Bi", "12c", 0, 0, 0.1493], ["S", "18e", 0.2929, 0, 0.25]], "relaxed_in": "r²SCAN+rVV10", "starting_structure": "a calculated one from the Open Quantum Materials Database"}, "ground_state": {"method": "r²SCAN+rVV10", "program": "dft", "energy_above_hull_meV_per_atom": 62, "magnetic_order": "none"}, "notes_on_the_results": {"notes": ["Spin–orbit coupling takes much of HSE06's least direct gap, so this spectrum, which lacks it, may be far from the real one.", "Every transition is moved up by 0.28 eV, which makes the least direct gap 1.79 eV, as in HSE06. The band gap in HSE06 is 1.47 eV, and without phonons nothing is absorbed between the two.", "The transition across r²SCAN+rVV10's least direct gap, at a point near k = (0.07, 0, 0.57), is weak: its Kane energy 2|p|²/m is 0.54 eV, as a mean over polarisations (0.25 across c and 1.1 along c). The first transition at that point whose mean Kane energy is 1 eV or more lies 0.49 eV higher.", "Some polarisation reaches 1 per μm at 1.81 eV, and at 1.92 eV all of them do, a spread of 0.12 eV. By axis, it is first reached at 1.92 eV across c and 1.81 eV along c.", "Up to 9 eV, the mean ε₂, smoothed by 0.1 eV, has a peak of 24 at 3.6 eV.", "Light of 589 nm lies above the direct gap, so the index there is the real part of a complex one, which we haven't tested and which can change fast with the wavelength. The mean index rises by 1.0319 from 656 to 486 nm, for an Abbe number of 3.2, which doesn't count, since the crystal absorbs at or near those wavelengths.", "Sunlight (AM1.5G) offers 30.1 mA/cm² above the band gap of 1.47 eV, of which a film 500 nm thick on a mirror, with no reflection at its front, absorbs 18.3 by direct transitions. With only the radiative loss of a perfect absorber with that gap, a film's efficiency would be 19.6%. With so indirect a gap a real film also absorbs with a phonon's help, as silicon does, and could be far more efficient.", "Spin–orbit coupling, which is left out, narrows the least direct gap by 0.87 eV, and may move the onsets by as much. The absorption at 589 nm could then be much stronger. A solar cell's efficiency could be far from this one.", "The remaining notes are on the crystal's structure and ground state.", "The crystal lies 62 meV per atom above another structure of this formula, a measured one (COD 9003474) in space group Pnma."]}, "run_times": {"this_property": ["HSE06 single point with band energies (10 atoms, 4×4×4 k-mesh, bands at 6 k-points): 36 s on 16 vCPUs (AMD EPYC).", "r²SCAN+rVV10 single point with independent-particle optics, 2 runs (10 atoms, 4×4×4 k-mesh): 22 s (1 k-point for the optics, 19 empty bands) and 4.5 min (50 empty bands, k·p interpolation between the k-points) on 4 vCPUs (AMD EPYC).", "Together these used 29 vCPU-minutes."]}}